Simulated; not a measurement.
{"film": "amorphous InGaZnO₄", "defect": "one H in an oxygen vacancy", "method": "Plane-wave PAW DFT in VASP 6.6.1, with the potentials In_d, Ga_d_GW, Zn, O and H, at 450 eV, in a periodic amorphous cell of about 72 metal atoms, made self-consistent at the one k-point (¼, ¼, ¼). Each run begins with a rough one in PBEsol, which in a charged cell gives a BRMIX warning, as it starts from neutral atoms. Every run is a single point at a structure that r²SCAN relaxed in our DFT code, in a cell that a learned potential had quenched. A defect's structure is a minimum from a search about one site. It needn't be the lowest there, nor its charge the stable one. The cell has one defect for about 100 O, and a uniform background cancels any charge. Its O are matched to the perfect film's by the least movement, which also names any vacant site, and a distance from the defect is from the nearest of that site and its H. r²SCAN and LAK are meta-GGAs, and HSE06 is a screened hybrid. A quadrupole coupling, as NMR sees it, is C_Q = eQV_zz/h, where V_zz is the largest principal value in size of the electric field gradient at the nucleus, with the atoms at rest and no spin. η is that tensor's asymmetry, from 0 to 1, and near 1 the sign of C_Q means little. Q is 2.85783 for ²H, −25.58 for ¹⁷O, 772 for ¹¹⁵In, 107 for ⁷¹Ga and 122 for ⁶⁷Zn, in mb (Pyykkö, Mol. Phys. 116, 1328, 2018), the last good to 8%. The cores are frozen, so their polarisation is left out. The atoms described are any H, any hydroxyl's O, the nearest metal to any H on metal and, where electrons are trapped, the nearby metal or pair of metals whose spheres gain most s electrons in r²SCAN. Beside an H, those must also match the metals that hold the electrons in our DFT code. If that leaves no O or no metal, the most changed one is added, which is that within 4 Å whose 1s level the defect moves most, up or down. In, Ga and Zn count as bonded to O within 2.65, 2.35 and 2.5 Å, and to H within 2.45, 2.2 and 2.25, and H to O within 1.3.", "film's_making": "The film is modelled by 8 cubic, periodic and stoichiometric cells of 168 atoms, with no surface and no hydrogen of their own. A learned potential cooled each from a melt, at 10 K/ps from 1,900 to 700 K, at no pressure. r²SCAN relaxed the cells to zero pressure, though a cube keeps a shear stress of about 1 GPa, and aged them: it put a vacancy (neutral, and +2) or a proton at each O, or a hydride beside each metal atom, relaxed, undid that and relaxed again, and kept any form that was over 0.04 eV lower with no O–O or metal–metal bond. A wider search can still find lower ones. A sputtered or ALD film isn't made so, and its structure may differ.", "known_errors": "Against PySCF's r²SCAN with all electrons in 11 small molecules, the gradients at In, Ga and Zn were on average 10 to 12% too small with the usual potentials, and 2 to 4% with semicore ones, which free the next s and p shells. With either they were about 4% too small at O, and 3% too large at H. In four cells of amorphous InGaZnO₄, semicore potentials raised In's by 10%, Ga's by 9% and Zn's by 4%. No value here is corrected for that. In five defects' cells with the usual potentials, a cutoff of 600 eV or four k-points moved an element's in r²SCAN by under 1% on average. No larger cell was tried, and no second code has repeated a film.", "lab_check": "Against seven measured couplings of Zn, Ga and O in crystalline oxides and hydroxides, r²SCAN's median miss was 20%, which misses our bar of 15%, LAK's 20% and HSE06's 18%. r²SCAN's were 20 to 26% too small at three Ga, 43% at the one Zn, and up to 17% too large at three O. With semicore potentials, which we tried afterwards, its median miss was 18%. We found none at In or H, or in a film.", "series": "Quadrupole couplings: single H atoms in oxygen vacancies in amorphous InGaZnO₄", "cell": {"name": "cell 3, site 72", "atoms_with_no_defect": "In24 Ga24 Zn24 O96", "side_Å": 12.92, "film's_density_g/cm³": 5.84}, "charge": "+1", "hydrogen_is": "H on metal", "metals_about_the_vacant_site_in_the_perfect_film": "In2GaZn", "atoms_within_4_Å_of_the_defect_or_described_below,_by_their_numbers_in_this_cell,_xyz_in_Å": "the vacant site: -0.08 -0.13 -0.34; H 167: 0.00 0.00 0.00; Ga 30: -1.18 1.12 -0.07; In 17: 1.50 -0.76 1.31; O 94: -2.26 0.40 -1.41; Zn 63: 0.87 0.34 -2.69; O 164: -0.52 2.68 -0.63; In 15: -2.36 -1.63 -0.99; O 141: -0.10 -0.38 2.79; O 100: 1.76 1.38 1.72; O 160: -0.69 -2.40 -1.91; O 92: 0.81 -2.68 0.89; O 139: -2.16 1.38 1.47; O 80: 2.00 -1.05 -2.27; Zn 60: -2.04 -0.50 2.13; O 165: -2.30 -2.04 1.01; Zn 67: 0.81 -3.24 -0.95; O 124: 2.07 1.88 -2.15; O 82: -0.57 1.13 -3.56; O 88: 3.34 -1.11 0.21; Ga 45: 0.66 1.28 3.25; Ga 25: 1.12 3.26 -1.43; Zn 50: 3.53 -0.01 -1.58; Ga 35: -2.47 1.00 -3.29", "nuclei": [{"nucleus": "²H of atom 167", "is": "an H on metal", "neighbours_(and_how_many_O_each_metal_has)": "Ga at 1.63 Å (3 O), In at 2.13 Å (5 O); nearest O at 2.70 and 2.80 Å", "C_Q_MHz": {"r²SCAN": 0.071, "LAK": 0.074, "HSE06": 0.073}, "η": {"r²SCAN": 0.11, "LAK": 0.11, "HSE06": 0.11}}, {"nucleus": "¹⁷O of atom 80", "is": "the most changed O within 4 Å", "neighbours_(and_how_many_O_each_metal_has)": "Zn at 1.84 Å (3 O), Zn at 1.97 Å (5 O), In at 2.08 Å (5 O)", "from_the_defect_Å": 2.98, "in_the_perfect_film": "Zn at 1.90 Å (4 O), Zn at 1.93 Å (5 O), In at 2.05 Å (5 O)", "moved_from_there_Å": 0.14, "in_the_perfect_film_in_r²SCAN": {"C_Q_MHz": 5.05, "η": 0.66}, "C_Q_MHz": {"r²SCAN": 4.03, "LAK": 3.82, "HSE06": 4.17}, "η": {"r²SCAN": 0.88, "LAK": 0.88, "HSE06": 0.92}}, {"nucleus": "⁷¹Ga of atom 30", "is": "the nearest metal to an H on metal", "neighbours": "O at 1.78, 1.85 and 1.87 Å; H at 1.63 Å; nearest metal Zn at 2.87 Å", "from_the_defect_Å": 1.63, "in_the_perfect_film": "O at 1.78, 1.84, 1.85 and 1.90 Å; nearest metal Zn at 2.88 Å", "moved_from_there_Å": 0.18, "in_the_perfect_film_in_r²SCAN": {"C_Q_MHz": 16.9, "η": 0.2}, "C_Q_MHz": {"r²SCAN": 10.9, "LAK": 10.8, "HSE06": 11.2}, "η": {"r²SCAN": 0.62, "LAK": 0.6, "HSE06": 0.59}}], "other_atoms_within_4_Å": {"columns": "the atom (and its neighbours), its distance from the defect in Å, C_Q in MHz in the perfect film in r²SCAN, the same here in r²SCAN, LAK and HSE06, and η here in r²SCAN", "rows": ["In 17 (5 O and 1 H, was 6 O) 2.13 128 198 197 212 0.41", "O 94 (InGa2, was InGa2Zn) 2.49 3.35 5.18 4.90 5.39 0.20", "Zn 63 (3 O, was 4 O) 2.58 -21.2 49.6 50.2 50.4 0.77", "O 164 (Ga3) 2.80 5.02 5.19 4.80 5.42 0.31", "In 15 (4 O, was 5 O) 2.80 -122 -114 -112 -119 0.81", "O 141 (InGaZn2) 2.82 -2.95 2.87 2.77 2.98 0.94", "O 100 (In2Ga) 2.82 5.88 5.90 5.49 6.12 0.34", "O 160 (InGaZn) 2.83 5.20 5.08 4.68 5.32 0.20", "O 92 (InGaZn) 2.94 5.50 5.77 5.37 6.01 0.40", "O 139 (GaZn3) 2.96 -3.90 -4.04 -3.84 -4.19 0.55", "Zn 60 (4 O) 2.99 17.8 17.6 18.0 18.2 0.63", "O 165 (In2Zn) 3.22 5.89 5.82 5.42 6.05 0.39", "Zn 67 (4 O) 3.30 17.7 18.6 19.1 18.8 0.19", "O 124 (InGaZn2) 3.45 3.95 3.16 2.90 3.36 0.95", "O 82 (Ga2Zn) 3.50 5.26 5.23 4.93 5.41 0.56", "O 88 (In2Zn2) 3.52 -3.34 -3.12 -3.02 -3.31 0.44", "Ga 45 (4 O) 3.55 10.0 12.7 12.6 13.2 0.23", "Ga 25 (4 O) 3.73 24.6 23.5 23.7 24.5 0.33", "Zn 50 (5 O) 3.82 40.3 41.1 42.0 41.3 0.67", "Ga 35 (5 O) 3.96 -7.1 -6.7 -6.8 -7.0 0.64"]}, "run_times": ["r²SCAN ground state, with core levels and field gradients, in VASP, 2 runs (168 atoms): 440 to 925 s each on 16 vCPUs (AMD EPYC).", "LAK ground state, with core levels and field gradients, in VASP (168 atoms): 813 s on 16 vCPUs (AMD EPYC).", "HSE06 ground state, with core levels and field gradients, in VASP (168 atoms): 2,794 s on 16 vCPUs (Intel Xeon)."]}